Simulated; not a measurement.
{"series": "Responses to fields and strains: AlN with 16 X on cation sites, in a cell of 48 formula units, as a film at +3% strain", "what_changes": "the element X", "about": "These values are gathered from the members' own records, and the series may have further members that aren't given here. A pair of members is compared in the methods that have both. The methods disagree on it if two put it in opposite orders, each by more than any stated margin, and it's otherwise too close to tell if one is within that margin. Signs are counted likewise. A percentage is null where the mean size is within the margin. Agreement between methods doesn't show that they're right.", "quantities": [{"quantity": "the wurtzite phase's static permittivity along c", "methods_and_checks": ["DFT, for one domain at 0 K, from structures that the learned potential PET-MAD proposed. Each functional has its own relaxations. Against measurements, the static permittivity of stress-free cells in r²SCAN+rVV10 had errors of −35 to +15% (9 values) in AlN and its alloys."], "members": [{"member": "Sc", "r²SCAN+rVV10": 16.32, "r²SCAN": 16.09, "PBEsol": 18.51, "LDA": 18.62}, {"member": "Y", "r²SCAN+rVV10": 15.01, "r²SCAN": 15.14, "PBEsol": 16.25, "LDA": 15.77}, {"member": "Gd", "r²SCAN+rVV10": 15.15, "r²SCAN": 15.31, "PBEsol": 16.2, "LDA": 15.74}, {"member": "La", "r²SCAN+rVV10": 18.95, "r²SCAN": 19.62, "PBEsol": 19.93, "LDA": 19.39}, {"member": "Lu", "r²SCAN+rVV10": 14.18, "r²SCAN": 14.17, "PBEsol": 15.41, "LDA": 15.1}, {"member": "In", "r²SCAN+rVV10": 11.22, "r²SCAN": 11.24, "PBEsol": 12.04, "LDA": 11.61}], "agreement": {"margin": 0.05, "all methods": {"on_each_member's_sign": {"agree": 6, "disagree": 0}, "on_each_pair's_order": {"agree": 14, "disagree": 0, "too_close_to_tell": 1}}, "r²SCAN against r²SCAN+rVV10": {"on_each_member's_sign": {"agree": 6, "disagree": 0}, "on_each_pair's_order": {"agree": 15, "disagree": 0}, "mean_difference": 0.123, "mean_absolute_difference_as_percent_of_the_mean_size": 1.3, "mean_absolute_difference_in_changes_between_members_as_percent_of_their_mean_size": 11.3}, "PBEsol against r²SCAN+rVV10": {"on_each_member's_sign": {"agree": 6, "disagree": 0}, "on_each_pair's_order": {"agree": 14, "disagree": 0, "too_close_to_tell": 1}, "mean_difference": 1.25, "mean_absolute_difference_as_percent_of_the_mean_size": 8.3, "mean_absolute_difference_in_changes_between_members_as_percent_of_their_mean_size": 17.3}, "LDA against r²SCAN+rVV10": {"on_each_member's_sign": {"agree": 6, "disagree": 0}, "on_each_pair's_order": {"agree": 14, "disagree": 0, "too_close_to_tell": 1}, "mean_difference": 0.9, "mean_absolute_difference_as_percent_of_the_mean_size": 5.9, "mean_absolute_difference_in_changes_between_members_as_percent_of_their_mean_size": 24.7}}}, {"quantity": "the wurtzite phase's e33, in C/m²", "methods_and_checks": ["DFT, for one domain at 0 K, from structures that the learned potential PET-MAD proposed. Each functional has its own relaxations. Against measurements, the constants e of stress-free cells in r²SCAN+rVV10 had errors of −13 to +24% (14 values) in AlN and its alloys."], "members": [{"member": "Sc", "r²SCAN+rVV10": 3.72, "r²SCAN": 3.57, "PBEsol": 4.19, "LDA": 4.47}, {"member": "Y", "r²SCAN+rVV10": 2.51, "r²SCAN": 2.46, "PBEsol": 2.73, "LDA": 2.79}, {"member": "Gd", "r²SCAN+rVV10": 2.28, "r²SCAN": 2.24, "PBEsol": 2.47, "LDA": 2.53}, {"member": "La", "r²SCAN+rVV10": 1.41, "r²SCAN": 1.51, "PBEsol": 1.59, "LDA": 1.64}, {"member": "Lu", "r²SCAN+rVV10": 2.92, "r²SCAN": 2.85, "PBEsol": 3.14, "LDA": 3.25}, {"member": "In", "r²SCAN+rVV10": 1.87, "r²SCAN": 1.81, "PBEsol": 1.87, "LDA": 1.93}], "agreement": {"margin": 0.015, "all methods": {"on_each_member's_sign": {"agree": 6, "disagree": 0}, "on_each_pair's_order": {"agree": 15, "disagree": 0}}, "r²SCAN against r²SCAN+rVV10": {"on_each_member's_sign": {"agree": 6, "disagree": 0}, "on_each_pair's_order": {"agree": 15, "disagree": 0}, "mean_difference": -0.045, "mean_absolute_difference_as_percent_of_the_mean_size": 3.2, "mean_absolute_difference_in_changes_between_members_as_percent_of_their_mean_size": 9.0}, "PBEsol against r²SCAN+rVV10": {"on_each_member's_sign": {"agree": 6, "disagree": 0}, "on_each_pair's_order": {"agree": 15, "disagree": 0}, "mean_difference": 0.213, "mean_absolute_difference_as_percent_of_the_mean_size": 8.7, "mean_absolute_difference_in_changes_between_members_as_percent_of_their_mean_size": 16.7}, "LDA against r²SCAN+rVV10": {"on_each_member's_sign": {"agree": 6, "disagree": 0}, "on_each_pair's_order": {"agree": 15, "disagree": 0}, "mean_difference": 0.317, "mean_absolute_difference_as_percent_of_the_mean_size": 12.9, "mean_absolute_difference_in_changes_between_members_as_percent_of_their_mean_size": 25.3}}}, {"quantity": "the wurtzite phase's d33 with its plane clamped, in pm/V", "methods_and_checks": ["DFT, for one domain at 0 K, from structures that the learned potential PET-MAD proposed. Each functional has its own relaxations. Against measurements, the constants d of stress-free cells in r²SCAN+rVV10 had errors of −22 to +28% (9 values) in AlN and its alloys."], "members": [{"member": "Sc", "r²SCAN+rVV10": 26.72, "r²SCAN": 24.74, "PBEsol": 38.61, "LDA": 42.5}, {"member": "Y", "r²SCAN+rVV10": 12.64, "r²SCAN": 12.45, "PBEsol": 15.28, "LDA": 14.75}, {"member": "Gd", "r²SCAN+rVV10": 10.75, "r²SCAN": 10.66, "PBEsol": 12.77, "LDA": 12.34}, {"member": "La", "r²SCAN+rVV10": 6.39, "r²SCAN": 6.98, "PBEsol": 7.7, "LDA": 7.54}, {"member": "Lu", "r²SCAN+rVV10": 15.86, "r²SCAN": 15.43, "PBEsol": 19.43, "LDA": 19.28}, {"member": "In", "r²SCAN+rVV10": 7.1, "r²SCAN": 6.87, "PBEsol": 7.56, "LDA": 7.38}], "agreement": {"margin": 0.05, "all methods": {"on_each_member's_sign": {"agree": 6, "disagree": 0}, "on_each_pair's_order": {"agree": 14, "disagree": 1}}, "r²SCAN against r²SCAN+rVV10": {"on_each_member's_sign": {"agree": 6, "disagree": 0}, "on_each_pair's_order": {"agree": 14, "disagree": 1}, "mean_difference": -0.388, "mean_absolute_difference_as_percent_of_the_mean_size": 4.4, "mean_absolute_difference_in_changes_between_members_as_percent_of_their_mean_size": 10.7}, "PBEsol against r²SCAN+rVV10": {"on_each_member's_sign": {"agree": 6, "disagree": 0}, "on_each_pair's_order": {"agree": 14, "disagree": 1}, "mean_difference": 3.65, "mean_absolute_difference_as_percent_of_the_mean_size": 27.5, "mean_absolute_difference_in_changes_between_members_as_percent_of_their_mean_size": 49.7}, "LDA against r²SCAN+rVV10": {"on_each_member's_sign": {"agree": 6, "disagree": 0}, "on_each_pair's_order": {"agree": 14, "disagree": 1}, "mean_difference": 4.06, "mean_absolute_difference_as_percent_of_the_mean_size": 30.6, "mean_absolute_difference_in_changes_between_members_as_percent_of_their_mean_size": 65.3}}}, {"quantity": "the wurtzite phase's thickness coupling kt², in %", "methods_and_checks": ["DFT, for one domain at 0 K, from structures that the learned potential PET-MAD proposed. Each functional has its own relaxations. Against measurements, the coupling of stress-free cells in r²SCAN+rVV10 had errors of −4 to +94% (7 values) in AlN and its alloys."], "members": [{"member": "Sc", "r²SCAN+rVV10": 40.8, "r²SCAN": 38.2, "PBEsol": 49.7, "LDA": 53.5}, {"member": "Y", "r²SCAN+rVV10": 19.3, "r²SCAN": 18.6, "PBEsol": 22.5, "LDA": 22.8}, {"member": "Gd", "r²SCAN+rVV10": 15.4, "r²SCAN": 15.0, "PBEsol": 18.0, "LDA": 18.3}, {"member": "La", "r²SCAN+rVV10": 5.1, "r²SCAN": 5.7, "PBEsol": 6.5, "LDA": 6.7}, {"member": "Lu", "r²SCAN+rVV10": 26.9, "r²SCAN": 25.9, "PBEsol": 30.9, "LDA": 31.9}, {"member": "In", "r²SCAN+rVV10": 11.8, "r²SCAN": 11.1, "PBEsol": 11.7, "LDA": 12.2}], "agreement": {"margin": 0.15, "all methods": {"on_each_member's_sign": {"agree": 6, "disagree": 0}, "on_each_pair's_order": {"agree": 15, "disagree": 0}}, "r²SCAN against r²SCAN+rVV10": {"on_each_member's_sign": {"agree": 6, "disagree": 0}, "on_each_pair's_order": {"agree": 15, "disagree": 0}, "mean_difference": -0.8, "mean_absolute_difference_as_percent_of_the_mean_size": 5.0, "mean_absolute_difference_in_changes_between_members_as_percent_of_their_mean_size": 7.8}, "PBEsol against r²SCAN+rVV10": {"on_each_member's_sign": {"agree": 6, "disagree": 0}, "on_each_pair's_order": {"agree": 15, "disagree": 0}, "mean_difference": 3.33, "mean_absolute_difference_as_percent_of_the_mean_size": 16.9, "mean_absolute_difference_in_changes_between_members_as_percent_of_their_mean_size": 23.5}, "LDA against r²SCAN+rVV10": {"on_each_member's_sign": {"agree": 6, "disagree": 0}, "on_each_pair's_order": {"agree": 15, "disagree": 0}, "mean_difference": 4.35, "mean_absolute_difference_as_percent_of_the_mean_size": 21.9, "mean_absolute_difference_in_changes_between_members_as_percent_of_their_mean_size": 31.8}}}, {"quantity": "the wurtzite phase's C33, in GPa", "methods_and_checks": ["DFT, for one domain at 0 K, from structures that the learned potential PET-MAD proposed. Each functional has its own relaxations. Against measurements, the stiffness of stress-free cells in r²SCAN+rVV10 had errors of −16 to +14% (19 values) in AlN and its alloys."], "members": [{"member": "Sc", "r²SCAN+rVV10": 139.0, "r²SCAN": 144.0, "PBEsol": 109.0, "LDA": 105.0}, {"member": "Y", "r²SCAN+rVV10": 199.0, "r²SCAN": 198.0, "PBEsol": 179.0, "LDA": 189.0}, {"member": "Gd", "r²SCAN+rVV10": 212.0, "r²SCAN": 210.0, "PBEsol": 193.0, "LDA": 205.0}, {"member": "La", "r²SCAN+rVV10": 221.0, "r²SCAN": 216.0, "PBEsol": 207.0, "LDA": 218.0}, {"member": "Lu", "r²SCAN+rVV10": 184.0, "r²SCAN": 185.0, "PBEsol": 162.0, "LDA": 169.0}, {"member": "In", "r²SCAN+rVV10": 264.0, "r²SCAN": 264.0, "PBEsol": 248.0, "LDA": 262.0}], "agreement": {"margin": 1.5, "all methods": {"on_each_member's_sign": {"agree": 6, "disagree": 0}, "on_each_pair's_order": {"agree": 15, "disagree": 0}}, "r²SCAN against r²SCAN+rVV10": {"on_each_member's_sign": {"agree": 6, "disagree": 0}, "on_each_pair's_order": {"agree": 15, "disagree": 0}, "mean_difference": -0.333, "mean_absolute_difference_as_percent_of_the_mean_size": 1.1, "mean_absolute_difference_in_changes_between_members_as_percent_of_their_mean_size": 8.0}, "PBEsol against r²SCAN+rVV10": {"on_each_member's_sign": {"agree": 6, "disagree": 0}, "on_each_pair's_order": {"agree": 15, "disagree": 0}, "mean_difference": -20.2, "mean_absolute_difference_as_percent_of_the_mean_size": 9.9, "mean_absolute_difference_in_changes_between_members_as_percent_of_their_mean_size": 13.2}, "LDA against r²SCAN+rVV10": {"on_each_member's_sign": {"agree": 6, "disagree": 0}, "on_each_pair's_order": {"agree": 15, "disagree": 0}, "mean_difference": -11.8, "mean_absolute_difference_as_percent_of_the_mean_size": 5.8, "mean_absolute_difference_in_changes_between_members_as_percent_of_their_mean_size": 26.6}}}]}